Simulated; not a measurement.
{"formula": "Co5Ni4Pt", "space_group": "P1", "property": "plasma frequency and Fermi velocity", "method": {"name": "r²SCAN", "program": "The DFT code and BoltzTraP2 26.3.1", "known_error": "In our tests on 28 metals, its plasma frequencies missed the measured ones by 13% in the median and were mostly too high, most of all in the magnets Fe and FeSn, at 1.7 and 2.6 times the measured."}, "notes": ["BoltzTraP2 interpolated the bands from 2692 irreducible k-points. The sums over the Fermi surface are at 300 K, without spin–orbit coupling. The plasma frequency is Drude's, unscreened. All electrons are taken to have one mean free path λ, which isn't calculated. Correlations that make electrons heavier are left out.", "These are the figures of the magnetic order that is given, and can change much with that order.", "The remaining notes are on the crystal's structure and ground state.", "r²SCAN puts the magnetic metals Cr, Fe and Co too low in energy beside many of their compounds, so one that has been made can seem unstable, most of all where that element is among its competing phases.", "r²SCAN can give a metal moments that are too large, or that the real one lacks, and can choose the wrong order."], "values": {"plasma_frequency_eV": 5.36, "rms_fermi_velocity_1e5_m_per_s": 3.73, "resistivity_times_mean_free_path_1e-16_ohm_m2": 10.1, "lowest_plasma_frequency_eV": 5.13, "highest_plasma_frequency_eV": 5.55, "resistivity_times_mean_free_path_along_best_axis_1e-16_ohm_m2": 9.37, "resistivity_times_mean_free_path_along_worst_axis_1e-16_ohm_m2": 11.0, "spin_polarisation_of_current_percent": 76}, "structure": {"cell": {"a": 4.341, "b": 4.353, "c": 6.636, "alpha": 103.17, "beta": 108.72, "gamma": 99.33}, "sites": [["Co", "1a", 0, 0, 0], ["Co", "1a", 0.0116, 0.511, 0.5222], ["Co", "1a", 0.415, 0.7086, 0.9049], ["Co", "1a", 0.6035, 0.2931, 0.1016], ["Co", "1a", 0.8014, 0.4031, 0.8044], ["Ni", "1a", 0.2091, 0.1067, 0.7094], ["Ni", "1a", 0.416, 0.2169, 0.4181], ["Ni", "1a", 0.6166, 0.8126, 0.616], ["Ni", "1a", 0.8159, 0.9244, 0.3159], ["Pt", "1a", 0.2098, 0.6075, 0.211]], "relaxed_in": "r²SCAN", "starting_structure": "a calculated one from the Alexandria database"}, "ground_state": {"method": "r²SCAN", "program": "dft", "energy_above_hull_meV_per_atom": 45, "magnetic_order": "ferromagnetic"}, "notes_on_the_results": {"notes": ["The plasma frequency is 5.55 eV at 19° from b, 5.40 at 28° from the normal to the bc plane and 5.13 at 11° from [11−1], with a root mean square of 5.36.", "The resistivity times λ is 9.37 × 10⁻¹⁶ Ω m² at 20° from [1−10], 9.99 at 17° from [111] and 11.0 at 9° from [11−1], with a harmonic mean of 10.1.", "The mean plasma frequency is 5.03 eV for the majority spin and 1.86 eV for the minority spin, which add in squares. In these sums the two spins have 0.13 and 0.75 states per eV and atom, with root-mean-square velocities of 9.00 and 1.40 × 10⁵ m/s. With one relaxation time, the current's spin polarisation is 76%, in favour of the majority spin."]}, "run_times": {"this_property": ["r²SCAN single point with band energies, 14 runs (10 atoms, 960 k-points, spin-polarised): from 91 s to 2.3 min (both of those: bands at 337 k-points) on 16 vCPUs, summing to 28 min.", "BoltzTraP2, band interpolation and Boltzmann transport, 3 runs (10 atoms): from 56 s (16 bands, 338 irreducible k-points) to 85 s (18 bands, 2,692 irreducible k-points) on 4 vCPUs (AMD EPYC), summing to 3.3 min.", "Together these used 7.6 vCPU-hours."]}}